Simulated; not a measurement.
{"formula": "MgGeO3", "space_group": "Cmcm", "property": "refractive index and optical absorption", "method": {"name": "r²SCAN by independent particles, moved to HSE06's gap, without excitons, local fields, phonons or spin–orbit coupling", "program": "dft", "known_error": "In our tests on 54 crystals with direct gaps over 1.2 eV, it missed the refractive index measured below the gap by 3% on average, while Abbe numbers were about a quarter too high, and absorption near the edge was often only half the measured."}, "notes": ["The remaining notes are on the crystal's structure and ground state.", "The gap in r²SCAN is typically 20 to 30% too narrow, by our tests."], "caution": "The crystal's structure or ground state is in some doubt; see the notes after the results.", "structure": {"cell": {"a": 2.809, "b": 9.342, "c": 6.931}, "sites": [["Mg", "4c", 0, 0.26, 0.25], ["Ge", "4a", 0, 0, 0], ["O", "4c", 0, 0.9169, 0.25], ["O", "8f", 0, 0.3691, 0.5599]], "relaxed_in": "r²SCAN", "starting_structure": "a calculated one from the Materials Project"}, "values": {"refractive_index_at_long_wavelengths": 1.86, "electronic_permittivity": 3.46, "refractive_index_at_589_nm": 1.88, "refractive_index_at_589_nm_by_polarisation": {"along a": 1.91, "along b": 1.87, "along c": 1.86}, "birefringence_at_long_wavelengths": 0.048, "birefringence_at_589_nm": 0.048, "abbe_number": 54, "onset_of_direct_absorption_at_1_per_μm_eV": 4.84, "onset_above_band_gap_eV": 0.11, "onset_of_direct_absorption_at_10_per_μm_eV": 6.03, "direct_absorption_at_589_nm_per_μm": 0, "efficiency_of_an_ideal_solar_cell_0.5_μm_thick_by_direct_absorption_percent": 0.0}, "measured": ["Measured on MgGeO3 (phase not stated): refractive index 1.741 (at 589 nm, least principal value).", "Measured on MgGeO3 (phase not stated): refractive index 1.755 (at 589 nm, middle principal value).", "Measured on MgGeO3 (phase not stated): refractive index 1.759 (at 589 nm, greatest principal value)."], "ground_state": {"method": "r²SCAN", "program": "dft", "energy_above_hull_meV_per_atom": 140, "magnetic_order": "none"}, "notes_on_the_results": {"notes": ["Every transition is moved up by 1.06 eV, which makes the least direct gap 4.75 eV, as in HSE06. The band gap in HSE06 is 4.73 eV, and without phonons nothing is absorbed between the two.", "The transition across r²SCAN's least direct gap, at Γ, is allowed: its Kane energy 2|p|²/m is 2.18 eV, as a mean over polarisations (0.00 along a, 0.00 along b and 6.5 along c).", "Some polarisation reaches 1 per μm at 4.77 eV, and at 5.35 eV all of them do, a spread of 0.58 eV. By axis, it is first reached at 5.09 eV along a, 5.35 eV along b and 4.77 eV along c.", "Up to 12 eV, the mean ε₂, smoothed, has peaks of 4.1 at 10.2 eV and 4.1 at 10.8 eV.", "The onsets share the error of HSE06's gap. In our tests on crystals other than halides to which it gave 4 to 6 eV, HSE06 missed 14 measured band gaps by 0.4 eV on average, nearly always too narrow, and 28 edges of absorption by as much, either way.", "The remaining notes are on the crystal's structure and ground state.", "The crystal lies 140 meV per atom above another structure of this formula, a measured one (COD 9000963) in space group C2/c."]}, "run_times": {"this_property": ["HSE06 single point with band energies (10 atoms, 81 k-points, bands at 4 k-points): 21 s on 16 vCPUs (AMD EPYC).", "r²SCAN single point with independent-particle optics, 2 runs (10 atoms, 160 k-points): 6 s (1 k-point for the optics, 16 empty bands) and 99 s (24 empty bands) on 4 vCPUs (AMD EPYC).", "Together these used 13 vCPU-minutes."]}}